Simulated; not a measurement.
{"formula": "CaC2O4N4H6", "space_group": "P2_1/c", "property": "Bader charges", "method": {"name": "r²SCAN+rVV10, with Bader's analysis of the density", "program": "our DFT code", "known_error": "In our tests on over 100 crystals, our DFT code's and VASP's mean charges of an element differed by 0.01 e in the median, and by about 0.3 e at most, in perchlorates, where our DFT code's match a calculation with all the electrons."}, "notes": ["Sites are numbered by element in the order of the structure's list, and are given only where an element's atoms differ by 0.05 e or more.", "A Bader charge is not an oxidation state: in a salt it's usually smaller, and in an alloy it also counts how the atoms share the space.", "Our own script averages the atoms' charges, and gives any maximum of the density on a bond between two like atoms of a non-metal or metalloid to those atoms.", "The remaining notes are on the crystal's structure and ground state.", "The gap in r²SCAN+rVV10 is typically 20 to 30% too narrow, by our tests."], "structure": {"cell": {"a": 8.025, "b": 9.604, "c": 9.183, "beta": 114.83}, "sites": [["Ca", "4e", 0.203, 0.0254, 0.1883], ["C", "4e", 0.0743, 0.2451, 0.3895], ["C", "4e", 0.4608, 0.7298, 0.6987], ["O", "4e", 0.0339, 0.1388, 0.9335], ["O", "4e", 0.0621, 0.2202, 0.2504], ["O", "4e", 0.4047, 0.6592, 0.7862], ["O", "4e", 0.4583, 0.1545, 0.2614], ["N", "4e", 0.1284, 0.1404, 0.5014], ["N", "4e", 0.2161, 0.0213, 0.4759], ["N", "4e", 0.3026, 0.5742, 0.4816], ["N", "4e", 0.4392, 0.6772, 0.5523], ["H", "4e", 0.1443, 0.1656, 0.6142], ["H", "4e", 0.1929, 0.6192, 0.3905], ["H", "4e", 0.1532, 0.5645, -0.0054], ["H", "4e", 0.3496, 0.0202, 0.5592], ["H", "4e", 0.3529, 0.4978, 0.4342], ["H", "4e", 0.4532, 0.7458, 0.4725]], "relaxed_in": "r²SCAN+rVV10", "starting_structure": "a measured one from the Crystallography Open Database"}, "values": {"mean_charges_e": {"Ca": 1.64, "C": 2.18, "O": -1.33, "N": -0.83, "H": 0.44}, "charges_of_unlike_sites_e": {"N1": -0.9, "N2": -0.77, "N3": -0.77, "N4": -0.9, "H1": 0.48, "H2": 0.41, "H3": 0.4, "H4": 0.44, "H5": 0.41, "H6": 0.5}, "mean_basin_volumes_Å3": {"Ca": 11.7, "C": 3.9, "O": 16.3, "N": 13.4, "H": 3.5}}, "ground_state": {"method": "r²SCAN+rVV10", "program": "our DFT code", "energy_above_hull_meV_per_atom": 138, "magnetic_order": "none"}, "run_times": {"this_property": ["Our DFT code, r²SCAN+rVV10 single point with Bader charges (68 atoms, 72 k-points): 35 s on 16 vCPUs (AMD EPYC)."]}}